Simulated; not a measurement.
{"subject": "AlSb with Cd on 3.12% of the Al sites (5.4×10²⁰ cm⁻³)", "series": ["Dopants on 3.12% of the Al sites of AlSb (5.4×10²⁰ cm⁻³)", "Cd on Al in AlSb"], "host": {"name": "AlSb", "space_group": "F-43m", "conventional_vectors_ang": {"a": [6.158, 0.0, 0.0], "b": [0.0, 0.0, 6.158], "c": [0.0, -6.158, 0.0]}, "about": "Its lattice was relaxed beforehand in our DFT code, with r²SCAN+rVV10.", "conduction_edge_at": "0.88 of the way from Γ to X", "valence_edge_at": "Γ"}, "cell": {"about": "One neutral dopant in a periodic cell with the undoped lattice, so the dopants form an ordered array, all of them substitutional, with no pairs, clusters or compensating defects. It doesn't show whether so much can be dissolved, or how much of it would be active in a real sample. In particular, one neutral dopant can't form a negative DX centre by taking another's electron.", "formula": "Al31Sb32Cd", "nearest_dopants_apart_ang": 12.3, "vectors_ang": [[12.316, 0.0, 0.0], [0.0, 12.316, 0.0], [0.0, 0.0, 12.316]]}, "structure": {"method": "r²SCAN in VASP 6.6.1 (our patched build), on a k-mesh of 3×3×3, through Γ, with our own optimiser. PBEsol first relaxed 6 starts with no symmetry in a cell of 64 atoms: the dopant on its site, with its neighbours moved out or in, with a bond broken in either of two ways, and shaken. r²SCAN then relaxed the lowest few there, each with the symmetry that it nearly had, and the best once more with no symmetry and a bond stretched. A form with less symmetry is taken only if it's lower by about 0.03 eV. In r²SCAN, a dopant whose valence differs from the replaced atom's began with a moment, and unless one is given lost it, or was lower without it. A hybrid's own relaxation, which wasn't run, might trap a carrier that this leaves free.", "site": "Al site, beside 4 Sb", "point_group": "-43m", "keeps_the_site's_symmetry": true, "dopant's_move_ang": 0.0, "bonds_ang": ["Sb 2.761", "Sb 2.761", "Sb 2.761", "Sb 2.761"], "the_replaced_atom's_bonds_ang": ["Sb 2.667", "Sb 2.667", "Sb 2.667", "Sb 2.667"], "atoms_near_the_dopant_ang": ["Cd 0.000 0.000 0.000", "Sb 1.594 -1.594 -1.594", "Sb 1.594 1.594 1.594", "Sb -1.594 -1.594 1.594", "Sb -1.594 1.594 -1.594"]}, "lattice_strain": {"method": "r²SCAN in VASP 6.6.1 (our patched build): the doped cell's stress, less the undoped cell's and corrected for the plane waves' cutoff and the forces left on its atoms, over the host's stiffness. This is the strain that would free the cell, to first order, averaged over the dopant's orientations. It includes the free carriers' own effect. The bands below are at the undoped lattice, and the gap's further change is the undoped host's under this strain, in r²SCAN.", "known_error": "Against measured lattices, for 17 dopants in Si, Ge, diamond, GaAs, GaSb and two oxides, the median error in the strain over the dopants' density was 0.25 Å³, or 9%, with every sign right, which passed our check. In those oxides, Nb's in SrTiO₃ was 1% too large, and Sn's in In₂O₃ 37% too small. It has no layered host.", "mean_linear_strain_percent": 0.136, "linear_strain_over_the_dopants'_density_ang3": 2.54, "gap's_further_change_eV": 0.006}, "bands": {"method": "Each method is a self-consistent run in VASP 6.6.1 (our patched build) on the structure above, with a Gaussian smearing of 0.08 eV and no spin–orbit coupling. Our own script unfolds its orbitals by projecting them on the host's Bloch states. A doped cell's band edge is where most of the weight of the host's edge state has gone, so the dopant's own states may lie in the gap beyond it. Where the dopant splits degenerate states, an edge or valley is the mean of those that fold onto one k-point of the cell. Changes are from the same cell with no dopant, and an edge's own shift is against the mean potential at the cores of the host's atoms beyond the dopant's neighbours. A share on an atom is that of the weight within all the atoms' spheres. Carriers count as free where over half of their orbital (or 35%, if that gives a whole number of them) lies on the host's few states nearest the edge, or nearly all on its nearest dozen, and the edge itself holds some. Two filled orbitals that share one such state evenly count as one. The plane waves reach 330 eV, with the PAW files Al_GW, Cd_GW and Sb_GW. The undoped host's Fermi surface for that many carriers comes from fine k-meshes of its primitive cell, in the same method, at 0 K, and gives the rigid bands' values. The unfolded band's shift and slope at 4 pairs of k-points then give the values with the dopant, and those with the same carriers in a uniform background in its place. Those points lie away from the array's Bragg planes, on HSE06's surface for the nearest of 0.5, 1, 2 or 3 carriers in the cell. An ordered array also slows an orbital just by mixing in the host's states that it folds nearby, as a random alloy wouldn't. So the slope is divided by that which the same mixture of up to 14 of the nearest would have in the rigid bands. The Fermi level and the edges keep the array's repulsion between those states, except among nearly level ones, whose mean is taken. The optical mass is ne²/ε₀ωp², with ωp unscreened, so a measured plasma edge lies lower by about √ε∞. It has no enhancement by phonons. None of these functionals has the carriers' dynamical screening, which narrows a real doped crystal's gap, and only the hybrid has part of their exchange. The array folds host states near the valence edge onto each other, and the dopant's self-consistent potential mixes them. The scattering potential is the root-mean-square matrix element between those that first become nearly level, about 0.21 eV from the edge and 0.51 Å⁻¹ apart, times the cell's volume. Where a second band is nearly level at the same wavevector, the mean includes the element with it too, which may be zero by symmetry. In the Born approximation the rate of scattering between them goes as its square. It isn't a mobility, and says nothing of scattering between other states. It's left out where the dopant mixes them strongly with further levels.", "known_error": "The masses missed our check against measured plasma energies: for 10 pairs of host and dopant, HSE06's median error was 32%, and the meta-GGAs' 19 to 34%. In HSE06, Mo in In₂O₃ got no mass, and counts as a miss. P in Ge was within 1%, Sn in In₂O₃ about 10% too light, C in GaAs 45% too heavy, and Nb in SrTiO₃ 65% too light. Two labs' masses for Al in ZnO themselves differ by a factor of 1.8. The rise of the absorption edge, or of the Fermi level over the valence edge, missed our check: for 10 donors in oxides and GaN, HSE06's was always above the measured one, by a median of 0.24 eV, or 82%, and the meta-GGAs' by 0.23 to 0.29 eV. It had the right order in 39 of the 41 pairs of one lab's samples that differ by over 0.05 eV. The gap's narrowing by carriers missed our check: for Si in β-Ga₂O₃ and Zn in GaAs, HSE06 gave only about 12% of that inferred from measurements, and the meta-GGAs about 5%. In our tests on F in ZnO and Al in Si, a cutoff of 620 eV with finer grids moved the meta-GGAs' change of gap, Fermi level and mass by at most 1%. For Al in 54 atoms of Si, a finer k-mesh moved HSE06's by 3%, 1% and under 1%. The array's shape matters. For 147 dopants in two shapes of cell, scaled to one concentration, r²SCAN's change of gap differed by a median of 0.012 eV (28% of it), and for one in ten by over 0.04 eV, or more than its own size. Between two shapes of cell, for 120 donors and acceptors in r²SCAN, the dopant's effect on the Fermi level differed by a median of 0.006 eV (2% of its depth), and for one in ten by over 0.04 eV (9%). Its effect on the mass differed by under 4% of the mass for nine in ten.", "HSE06, a screened hybrid": {"k_mesh": "2×2×2, shifted off Γ", "spin": "It was run without spin.", "outcome": "Each dopant gives 1 free hole to the host's valence band, or 5.4×10²⁰ cm⁻³.", "undoped_gap_eV": 1.739, "gap_change_eV": -0.076, "conduction_edge": {"shift_eV": 0.046, "weight_kept_percent": 98, "on_the_dopant_percent": 0.8}, "valence_edge": {"shift_eV": 0.122, "weight_kept_percent": 92, "on_the_dopant_percent": 2.3}, "next_valleys": [{"band": "conduction", "at": "L", "from_the_edge_when_undoped_eV": 0.191, "change_eV": 0.009}, {"band": "conduction", "at": "Γ", "from_the_edge_when_undoped_eV": 0.527, "change_eV": 0.025}], "free_holes": {"with_the_dopant": {"fermi_level_below_the_valence_edge_eV": 0.164, "fermi_level_below_the_conduction_edge_eV": 1.827, "optical_mass_in_electron_masses": 0.411, "unscreened_plasma_energy_eV": 1.34}, "undoped_in_a_uniform_background": {"gap_change_eV": 0.001, "fermi_level_below_the_valence_edge_eV": 0.18, "optical_mass_in_electron_masses": 0.403, "unscreened_plasma_energy_eV": 1.35}, "undoped_with_rigid_bands": {"fermi_level_below_the_valence_edge_eV": 0.177, "optical_mass_in_electron_masses": 0.405, "unscreened_plasma_energy_eV": 1.35, "states_at_the_fermi_level_per_eV_cm3": 4.6e+21}}, "band_at_the_fermi_surface": {"slope_over_the_undoped_band's": 0.99, "at_each_pair_of_k_points": [0.99, 1.0, 0.98, 0.98], "with_only_the_seven_nearest_put_down_to_the_array": 0.94, "with_the_array's_own_slowing": 0.89, "weight_kept_percent": 83, "on_the_dopant_percent": 3.0, "mostly_in_its_shell": "p", "on_the_replaced_atom_when_undoped_percent": 0.4}, "scattering_potential_for_holes_eV_ang3": 99.0}, "r²SCAN, a meta-GGA": {"k_mesh": "6×6×6, shifted off Γ", "spin": "It was started with a moment, and lost it.", "outcome": "Each dopant gives 1 free hole to the host's valence band, or 5.4×10²⁰ cm⁻³.", "undoped_gap_eV": 1.469, "gap_change_eV": -0.059, "conduction_edge": {"shift_eV": 0.047, "weight_kept_percent": 98, "on_the_dopant_percent": 0.8}, "valence_edge": {"shift_eV": 0.106, "weight_kept_percent": 91, "on_the_dopant_percent": 2.5, "split_between": [{"shift_eV": -0.553, "weight_percent": 7}, {"shift_eV": 0.106, "weight_percent": 91}]}, "next_valleys": [{"band": "conduction", "at": "L", "from_the_edge_when_undoped_eV": 0.229, "change_eV": -0.002}, {"band": "conduction", "at": "Γ", "from_the_edge_when_undoped_eV": 0.626, "change_eV": 0.013}], "free_holes": {"with_the_dopant": {"fermi_level_below_the_valence_edge_eV": 0.158, "fermi_level_below_the_conduction_edge_eV": 1.568, "optical_mass_in_electron_masses": 0.419, "unscreened_plasma_energy_eV": 1.33}, "undoped_in_a_uniform_background": {"gap_change_eV": 0.017, "fermi_level_below_the_valence_edge_eV": 0.174, "optical_mass_in_electron_masses": 0.41, "unscreened_plasma_energy_eV": 1.34}, "undoped_with_rigid_bands": {"fermi_level_below_the_valence_edge_eV": 0.174, "optical_mass_in_electron_masses": 0.409, "unscreened_plasma_energy_eV": 1.34, "states_at_the_fermi_level_per_eV_cm3": 4.7e+21}, "rigid_bands'_change_with_spin_orbit_coupling": {"fermi_level's_depth_eV": 0.132, "optical_mass_percent": 24}}, "band_at_the_fermi_surface": {"slope_over_the_undoped_band's": 0.98, "at_each_pair_of_k_points": [0.97, 0.99, 0.97, 0.97], "with_only_the_seven_nearest_put_down_to_the_array": 0.93, "with_the_array's_own_slowing": 0.88, "weight_kept_percent": 82, "on_the_dopant_percent": 3.2, "mostly_in_its_shell": "p", "on_the_replaced_atom_when_undoped_percent": 0.4}, "scattering_potential_for_holes_eV_ang3": 95.0}, "TASK, a meta-GGA made for band gaps": {"k_mesh": "6×6×6, shifted off Γ", "spin": "It was started with a moment, and lost it.", "outcome": "Each dopant gives 1 free hole to the host's valence band, or 5.4×10²⁰ cm⁻³.", "undoped_gap_eV": 2.083, "gap_change_eV": -0.072, "conduction_edge": {"shift_eV": 0.048, "weight_kept_percent": 98, "on_the_dopant_percent": 0.8}, "valence_edge": {"shift_eV": 0.12, "weight_kept_percent": 90, "on_the_dopant_percent": 2.6, "split_between": [{"shift_eV": -0.572, "weight_percent": 8}, {"shift_eV": 0.12, "weight_percent": 90}]}, "next_valleys": [{"band": "conduction", "at": "L", "from_the_edge_when_undoped_eV": 0.373, "change_eV": -0.001}, {"band": "conduction", "at": "Γ", "from_the_edge_when_undoped_eV": 0.956, "change_eV": -0.005}], "free_holes": {"with_the_dopant": {"fermi_level_below_the_valence_edge_eV": 0.161, "fermi_level_below_the_conduction_edge_eV": 2.172, "optical_mass_in_electron_masses": 0.415, "unscreened_plasma_energy_eV": 1.33}, "undoped_in_a_uniform_background": {"gap_change_eV": 0.019, "fermi_level_below_the_valence_edge_eV": 0.181, "optical_mass_in_electron_masses": 0.402, "unscreened_plasma_energy_eV": 1.35}, "undoped_with_rigid_bands": {"fermi_level_below_the_valence_edge_eV": 0.181, "optical_mass_in_electron_masses": 0.401, "unscreened_plasma_energy_eV": 1.36, "states_at_the_fermi_level_per_eV_cm3": 4.5e+21}}, "band_at_the_fermi_surface": {"slope_over_the_undoped_band's": 0.97, "at_each_pair_of_k_points": [0.97, 0.98, 0.96, 0.96], "with_only_the_seven_nearest_put_down_to_the_array": 0.92, "with_the_array's_own_slowing": 0.86, "weight_kept_percent": 80, "on_the_dopant_percent": 3.5, "mostly_in_its_shell": "p", "on_the_replaced_atom_when_undoped_percent": 0.4}, "scattering_potential_for_holes_eV_ang3": 110.0}, "LAK, a meta-GGA made for gaps and bonding": {"k_mesh": "6×6×6, shifted off Γ", "spin": "It was started with a moment, and lost it.", "outcome": "Each dopant gives 1 free hole to the host's valence band, or 5.4×10²⁰ cm⁻³.", "undoped_gap_eV": 1.645, "gap_change_eV": -0.075, "conduction_edge": {"shift_eV": 0.046, "weight_kept_percent": 98, "on_the_dopant_percent": 0.8}, "valence_edge": {"shift_eV": 0.121, "weight_kept_percent": 90, "on_the_dopant_percent": 2.9, "split_between": [{"shift_eV": -0.539, "weight_percent": 9}, {"shift_eV": 0.121, "weight_percent": 90}]}, "next_valleys": [{"band": "conduction", "at": "L", "from_the_edge_when_undoped_eV": 0.216, "change_eV": 0.002}, {"band": "conduction", "at": "Γ", "from_the_edge_when_undoped_eV": 0.706, "change_eV": 0.006}], "free_holes": {"with_the_dopant": {"fermi_level_below_the_valence_edge_eV": 0.16, "fermi_level_below_the_conduction_edge_eV": 1.73, "optical_mass_in_electron_masses": 0.426, "unscreened_plasma_energy_eV": 1.32}, "undoped_in_a_uniform_background": {"gap_change_eV": 0.014, "fermi_level_below_the_valence_edge_eV": 0.18, "optical_mass_in_electron_masses": 0.414, "unscreened_plasma_energy_eV": 1.34}, "undoped_with_rigid_bands": {"fermi_level_below_the_valence_edge_eV": 0.18, "optical_mass_in_electron_masses": 0.412, "unscreened_plasma_energy_eV": 1.34, "states_at_the_fermi_level_per_eV_cm3": 4.5e+21}}, "band_at_the_fermi_surface": {"slope_over_the_undoped_band's": 0.97, "at_each_pair_of_k_points": [0.97, 0.98, 0.96, 0.96], "with_only_the_seven_nearest_put_down_to_the_array": 0.91, "with_the_array's_own_slowing": 0.85, "weight_kept_percent": 79, "on_the_dopant_percent": 3.8, "mostly_in_its_shell": "p", "on_the_replaced_atom_when_undoped_percent": 0.5}, "scattering_potential_for_holes_eV_ang3": 110.0}, "agreement": "The methods agree on the number of free carriers. At the undoped lattice the gap narrows in HSE06, r²SCAN, TASK and LAK. Against the rigid bands', the optical mass changes by no more than 8% in HSE06, r²SCAN, TASK and LAK."}, "run_times": ["PBEsol relaxation of a doped cell in VASP, 6 runs (64 atoms): 166 to 476 s each on 8 vCPUs (AMD EPYC).", "r²SCAN relaxation of a doped cell in VASP, 2 runs (64 atoms): 327 to 375 s each on 16 vCPUs (AMD EPYC, Intel Xeon).", "r²SCAN relaxation of a doped cell in VASP (64 atoms): 1,091 s on 32 vCPUs (Intel Xeon).", "r²SCAN bands of the doped cell in VASP, 2 runs (64 atoms): 492 to 1,562 s each on 32 vCPUs (AMD EPYC, Intel Xeon).", "r²SCAN stress of the doped cell in VASP (64 atoms): 1,655 s on 32 vCPUs (Intel Xeon).", "r²SCAN stress of the undoped cell in VASP (64 atoms): 576 s on 16 vCPUs (AMD EPYC).", "r²SCAN bands of the undoped cell in VASP (64 atoms): 570 s on 32 vCPUs (Intel Xeon).", "r²SCAN bands of the undoped cell with carriers in a uniform background in VASP (64 atoms): 551 s on 32 vCPUs (AMD EPYC).", "TASK bands of the doped cell in VASP (64 atoms): 1,047 s on 32 vCPUs (AMD EPYC).", "TASK bands of the undoped cell in VASP (64 atoms): 343 s on 32 vCPUs (AMD EPYC).", "TASK bands of the undoped cell with carriers in a uniform background in VASP (64 atoms): 749 s on 32 vCPUs (AMD EPYC).", "LAK bands of the doped cell in VASP (64 atoms): 826 s on 32 vCPUs (AMD EPYC).", "LAK bands of the undoped cell in VASP (64 atoms): 735 s on 32 vCPUs (AMD EPYC).", "LAK bands of the undoped cell with carriers in a uniform background in VASP (64 atoms): 680 s on 32 vCPUs (Intel Xeon).", "HSE06 bands of the doped cell in VASP (64 atoms): 2,098 s on 32 vCPUs (AMD EPYC).", "HSE06 bands of the undoped cell in VASP (64 atoms): 1,796 s on 32 vCPUs (AMD EPYC).", "HSE06 bands of the undoped cell with carriers in a uniform background in VASP (64 atoms): 1,569 s on 32 vCPUs (Intel Xeon)."]}